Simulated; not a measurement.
{"formula": "In5Bi", "space_group": "C2/m", "property": "plasma frequency and Fermi velocity", "method": {"name": "r²SCAN", "program": "The DFT code and BoltzTraP2 26.3.1", "known_error": "In our tests on 28 metals, its plasma frequencies missed the measured ones by 13% in the median and were mostly too high, most of all in the magnets Fe and FeSn, at 1.7 and 2.6 times the measured."}, "notes": ["BoltzTraP2 interpolated the bands from 7402 irreducible k-points. The sums over the Fermi surface are at 300 K, without spin–orbit coupling. The plasma frequency is Drude's, unscreened. All electrons are taken to have one mean free path λ, which isn't calculated. Correlations that make electrons heavier are left out."], "caution": "The crystal's structure or ground state is in some doubt; see the notes after the results.", "structure": {"cell": {"a": 10.648, "b": 5.717, "c": 6.164, "beta": 116.2}, "sites": [["In", "2a", 0, 0, 0], ["In", "4i", 0.3297, 0, 0.3264], ["In", "4i", 0.3389, 0, 0.8325], ["Bi", "2c", 0, 0, 0.5]], "relaxed_in": "r²SCAN", "starting_structure": "a calculated one from the Alexandria database"}, "values": {"plasma_frequency_eV": 7.61, "rms_fermi_velocity_1e5_m_per_s": 11.6, "resistivity_times_mean_free_path_1e-16_ohm_m2": 10.2, "lowest_plasma_frequency_eV": 7.1, "highest_plasma_frequency_eV": 8.2, "resistivity_times_mean_free_path_along_best_axis_1e-16_ohm_m2": 8.82, "resistivity_times_mean_free_path_along_worst_axis_1e-16_ohm_m2": 11.8}, "ground_state": {"method": "r²SCAN", "program": "dft", "energy_above_hull_meV_per_atom": 54, "magnetic_order": "none"}, "notes_on_the_results": {"notes": ["The plasma frequency is 8.20 eV along [10−1], 7.49 along b and 7.10 at 23° from the normal to the ab plane, with a root mean square of 7.61. On their own k-mesh, these sums have 0.46 states per eV and atom at the Fermi level.", "The resistivity times λ is 8.82 × 10⁻¹⁶ Ω m² along [10−1], 10.5 along b and 11.8 at 21° from the normal to the ab plane, with a harmonic mean of 10.2.", "The remaining notes are on the crystal's structure and ground state.", "The crystal's relaxation moved far from the starting structure."]}, "run_times": {"this_property": ["r²SCAN single point with band energies, 11 runs (6 atoms, 288 k-points): from 9 s (bands at 129 k-points) to 53 s (bands at 2,714 k-points) on 16 vCPUs, summing to 4.2 min.", "BoltzTraP2, band interpolation and Boltzmann transport, 4 runs (6 atoms, 7 bands): from 14 s (129 irreducible k-points) to 43 s (2,714 irreducible k-points) on 4 vCPUs (Intel Xeon), summing to 86 s.", "BoltzTraP2, band interpolation and Boltzmann transport (6 atoms, 7 bands, 7,402 irreducible k-points): 2.8 min on 32 vCPUs (AMD EPYC).", "Together these used 2.7 vCPU-hours."]}}